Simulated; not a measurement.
{"formula": "V2N", "space_group": "P-31m", "property": "shifts of the vibrations at Γ with pressure", "method": {"name": "harmonic modes at Γ, from force constants by perturbation theory in r²SCAN, in cells with 2% less and more volume, with the shape and atoms relaxed", "program": "The DFT code, with our own scripts for the modes and their slopes", "known_error": "In our only test on a metal, Sb, the slope was nearly twice the measured one, while in 14 insulators without moments, half of 62 measured slopes, all under 10 cm⁻¹ per GPa, were met within 0.4."}, "notes": ["A Grüneisen parameter is −d ln ν/d ln V, and a slope is that times the frequency over the bulk modulus, both at zero pressure and 0 K.", "In our tests on 20 non-magnetic metals in r²SCAN, 1.5 times the k-points along each axis changed the highest line's Grüneisen parameter by 3% or less in 18, and by 10 and 14% in the other two.", "In our tests, two codes' Grüneisen parameters differed by up to 0.15 for lines above 170 cm⁻¹, and mostly by up to 0.4 for those from 90 to 150, and none under 90 was compared.", "The k-points can move a metal's low modes far: in our tests a denser mesh raised one by half in one metal, and made a large imaginary one real in another."], "caution": "Some of these results are doubtful; see the notes after them.", "structure": {"cell": {"a": 4.874, "c": 4.519}, "sites": [["V", "6k", 0.3371, 0, 0.2455], ["N", "1a", 0, 0, 0], ["N", "2d", "1/3", "2/3", 0.5]], "relaxed_in": "r²SCAN", "starting_structure": "a calculated one from the Materials Project"}, "values": {"highest_mode_slope_cm-1_per_GPa": 3.8, "highest_mode_gruneisen_parameter": 1.61, "least_gruneisen_parameter_of_modes_from_50_cm-1": 0.75, "modes": [{"frequency_cm-1": 204, "symmetry": "Eg", "allowed_in": "Raman", "gruneisen_parameter": 1.11, "slope_cm-1_per_GPa": 0.8, "kinetic_energy_and_motion": "V 99%"}, {"frequency_cm-1": 242, "symmetry": "A1g", "allowed_in": "Raman", "gruneisen_parameter": 1.96, "slope_cm-1_per_GPa": 1.6, "kinetic_energy_and_motion": "V 100%"}, {"frequency_cm-1": 242, "symmetry": "Eu", "allowed_in": "infrared", "gruneisen_parameter": 1.09, "slope_cm-1_per_GPa": 0.9, "kinetic_energy_and_motion": "V 96%"}, {"frequency_cm-1": 278, "symmetry": "Eg", "allowed_in": "Raman", "gruneisen_parameter": 1.96, "slope_cm-1_per_GPa": 1.9, "kinetic_energy_and_motion": "V 99%"}, {"frequency_cm-1": 282, "symmetry": "A2u", "allowed_in": "infrared", "gruneisen_parameter": 0.75, "slope_cm-1_per_GPa": 0.7, "kinetic_energy_and_motion": "V 93%"}, {"frequency_cm-1": 288, "symmetry": "A2g", "allowed_in": "neither Raman nor infrared", "gruneisen_parameter": 0.88, "slope_cm-1_per_GPa": 0.9, "kinetic_energy_and_motion": "V 89%"}, {"frequency_cm-1": 290, "symmetry": "Eg", "allowed_in": "Raman", "gruneisen_parameter": 2.01, "slope_cm-1_per_GPa": 2.0, "kinetic_energy_and_motion": "V 95%"}, {"frequency_cm-1": 291, "symmetry": "Eu", "allowed_in": "infrared", "gruneisen_parameter": 1.8, "slope_cm-1_per_GPa": 1.8, "kinetic_energy_and_motion": "V 93%"}, {"frequency_cm-1": 353, "symmetry": "A1u", "allowed_in": "neither Raman nor infrared", "gruneisen_parameter": 1.7, "slope_cm-1_per_GPa": 2.1, "kinetic_energy_and_motion": "V 100%"}, {"frequency_cm-1": 440, "symmetry": "A1g", "allowed_in": "Raman", "gruneisen_parameter": 1.69, "slope_cm-1_per_GPa": 2.6, "kinetic_energy_and_motion": "V 100%"}, {"frequency_cm-1": 601, "symmetry": "Eu", "allowed_in": "infrared", "gruneisen_parameter": 1.92, "slope_cm-1_per_GPa": 4.0, "kinetic_energy_and_motion": "N 83%, V 17%; stretches V–N"}, {"frequency_cm-1": 601, "symmetry": "A2u", "allowed_in": "infrared", "gruneisen_parameter": 1.68, "slope_cm-1_per_GPa": 3.5, "kinetic_energy_and_motion": "N 99%; stretches V–N"}, {"frequency_cm-1": 631, "symmetry": "A2g", "allowed_in": "neither Raman nor infrared", "gruneisen_parameter": 1.77, "slope_cm-1_per_GPa": 3.9, "kinetic_energy_and_motion": "N 89%; stretches V–N"}, {"frequency_cm-1": 634, "symmetry": "Eu", "allowed_in": "infrared", "gruneisen_parameter": 1.88, "slope_cm-1_per_GPa": 4.2, "kinetic_energy_and_motion": "N 94%; stretches V–N"}, {"frequency_cm-1": 642, "symmetry": "A2u", "allowed_in": "infrared", "gruneisen_parameter": 1.89, "slope_cm-1_per_GPa": 4.2, "kinetic_energy_and_motion": "N 82%, V 18%; stretches V–N"}, {"frequency_cm-1": 673, "symmetry": "Eg", "allowed_in": "Raman", "gruneisen_parameter": 1.61, "slope_cm-1_per_GPa": 3.8, "kinetic_energy_and_motion": "N 93%; stretches V–N"}], "bulk_modulus_GPa": 287, "percent_change_of_axes_for_1_percent_of_volume": {"a": 0.34, "c": 0.32}}, "ground_state": {"method": "r²SCAN", "program": "dft", "energy_above_hull_meV_per_atom": 0, "magnetic_order": "none"}, "notes_on_the_results": {"notes": ["If it's really a metal, free electrons largely hide the infrared lines.", "A separate calculation of its harmonic spectrum, by frozen waves, found no imaginary mode at its own wavevectors."]}, "run_times": {"this_property": ["r²SCAN relaxation in a fixed cell, 3 runs (9 atoms, 1,100 k-points): from 24 s to 39 s (both of those: 3 steps) on 4 vCPUs (Intel Xeon), summing to 1.7 min.", "r²SCAN relaxation in a fixed cell, 2 runs (9 atoms, 1,100 k-points, 1 step): 9 to 11 s each on 16 vCPUs (Intel Xeon).", "r²SCAN DFPT Γ-point phonons with their ground state, 3 runs (9 atoms, 1,100 k-points): 5.8 to 14 min each on 16 vCPUs, summing to 27 min.", "Together these used 7.5 vCPU-hours."]}}